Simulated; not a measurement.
{"material": "amorphous Sb₄₀Se₆₀", "family": "selector and phase-change alloys", "design": {"base": "Se", "second": "Sb", "second_percent": 40, "third": null, "third_percent": 0, "fourth": null, "fourth_percent": 0}, "nominal_atomic_percent": {"Sb": 40.0, "Se": 60.0}, "method": "A learned potential (a NEP) cooled 6 melts of about 100 atoms (starting temperature 1200 K) at 0.7 to 2.1 K/ps, under 0.3 GPa, and another, PET-MAD, annealed them. r²SCAN+rVV10 then relaxed each glass's atoms and volume at 0 K. The melts were cooled under a load, which was chosen to bring six trial glasses near their measured densities. So fast a quench leaves more disorder than a real glass has, and the composition may really crystallise or unmix. The cells were relaxed in r²SCAN+rVV10 at one k-point, without spin, first by VASP and then more tightly by our DFT code, which moved a cell's atoms by up to 0.87 Å. The density, the neighbours, the spectrum and HSE06's levels are our DFT code's, of the cells as it left them. The moduli, the formation energy and any dielectric constant are VASP's, of the cells as VASP had left them. A cell counts as relaxed if no force is over 0.15 eV/Å. A learned potential proposes how the ions follow a strain or a field, and directions in which it slides are pinned. That can leave one cell's modulus a fifth too high. The moduli are Voigt's averages, an upper bound. Neighbours are counted within 0.4 Å of the sum of their covalent radii but not across four-membered rings, and their means are over the atoms. The mean bond length averages each kind of bond's median. The formation energy is from the elements' crystals and molecules, whose runs had their own cutoff and k-meshes, with no correction. The electrons' responses are plain r²SCAN's. The spectrum is our DFT code's, of independent electrons on a 2×2×2 mesh, with the empty bands raised by HSE06's shift. Tauc's line is fitted where α is 100,000 to 400,000 per cm. The index is at 1550 nm, from that spectrum alone. The index leaves out the defects' absorption, below the Tauc gap or under 0.25 eV in r²SCAN. From that cut up to the foot of the range of Tauc's fit, or to 0.2 eV above the cut if that is higher, ε₂ is capped by a curve of Tauc's form, (1 − cut/E)², which is scaled to meet the spectrum there, so that ε₂ falls to zero with no step. That shape is a choice. The index's standard error holds the cut and the cap still. A nearly gapless cell's index can be a fifth from the others'. In plain r²SCAN the mean gap of the cells is 1.03 eV at Γ, but 0.91 eV on the spectrum's mesh, so a gap at Γ can overstate a cell's band gap.", "check_against_measurements": {"summary": "Against measurements on chalcogenide films and glasses, this method's mean error, and its root-mean-square error in a change, were: density 3% low and 4% (32 cases, and 1 with no value); Young's modulus 14% low and 20% (32 cases); index 7% high and 11% (18 cases); dielectric constant κ 4% high and 24% (8 cases, and 2 with no value); Tauc gap 22% low and 29% (27 cases). Over amorphous materials of all sorts, they were 1% high and 2% for 50 bond lengths, and 1% high and 13% for 53 coordination numbers. Between like materials the Tauc gap did no better than predicting no change. There were too few cases to judge dielectric constant κ. No formation energy or thermal conductivity was compared. The check didn't have the cap on the spectrum, or our DFT code's relaxation, spectra and levels, so the errors with those are untested.", "properties": {"density": {"bar": "met", "least_change_taken_as_resolved": "10%"}, "Young's modulus": {"bar": "missed, with an error in a change of 20%, against a bar of 13% and 44% for predicting no change", "least_change_taken_as_resolved": "22%"}, "refractive index": {"bar": "missed, with an error in a change of 11%, against a bar of 3.5% and 22% for predicting no change", "least_change_taken_as_resolved": "13%"}, "mean bond length": {"bar": "missed, with an error in a change of 2.7% among films, against a bar of 2% and 22% for predicting no change", "least_change_taken_as_resolved": "4%"}, "mean coordination number": {"bar": "missed, with an error in a change of 13% (15% among films), against a bar of 10% and 69% for predicting no change", "least_change_taken_as_resolved": "17%"}}, "failed": {"Tauc gap, between like materials": "an error in a change of 29%, against a bar of 9% and 24% for predicting no change"}}, "density_g_per_cm3": {"mean": 5.191, "standard_error": 0.011, "cells": 6}, "youngs_modulus_gpa": null, "refractive_index": {"mean": 3.224, "standard_error": 0.016, "cells": 6}, "static_dielectric_constant": {"mean": 26.593, "standard_error": 1.498, "cells": 2}, "tauc_gap_ev": {"mean": 1.465, "standard_error": 0.023, "cells": 6}, "mean_coordination": {"mean": 2.53, "standard_error": 0.018, "cells": 6}, "mean_bond_length_angstrom": {"mean": 2.634, "standard_error": 0.002, "cells": 6}, "formation_energy_ev_per_atom": {"mean": -0.195, "standard_error": 0.004, "cells": 6}, "reuss_lower_bound_on_youngs_modulus_gpa": null, "neighbours": {"Sb": {"Se": {"number": 3.15, "median_distance_angstrom": 2.634}}, "Se": {"Sb": {"number": 2.1, "median_distance_angstrom": 2.634}}}, "spectrum": {"note": "Near and below the gap it includes the defect states that so fast a quench leaves. There one cell's transition can dominate, and so coarse a mesh can exaggerate it. Points that those lowest transitions dominate are left out.", "photon_energy_ev": [1.0, 1.5, 2.0, 2.5, 3.0, 3.5, 4.0, 4.5], "epsilon_2": [0.367, 0.461, 3.726, 9.303, 13.293, 14.402, 13.747, 12.287]}, "each_cells_hse06_gap_between_levels_at_gamma_ev": [1.466, 1.3, 1.588, 0.56, 1.67, 1.501], "hse06_shift_of_the_spectrum_ev": 0.361, "each_cells_refractive_index": [3.269, 3.172, 3.263, 3.235, 3.201, 3.204], "notes_on_the_results": {"why_null": "Values of youngs_modulus_gpa and reuss_lower_bound_on_youngs_modulus_gpa that aren't known to be sound are left out.", "remarks": ["1 of the 6 melts showed Bragg peaks at first, and ended amorphous only when cooled again, faster.", "Cell 3 gave no response to a field. As VASP had left it, its electrons didn't converge along every axis, and its response is left out.", "Cell 4 gave no response to a field. As VASP had left it, its gap in r²SCAN is under 0.25 eV, which is too narrow for a finite field.", "HSE06's highest filled and lowest empty levels at Γ may be a defect's.", "HSE06's shift is how much further apart it puts the six levels on each side of the gap, on average, than r²SCAN does.", "Tauc's line is fitted to the cells' mean r²SCAN spectrum of independent electrons, raised by HSE06's shift, where α is 100,000 to 400,000 cm⁻¹.", "The cells that have a spectrum have a mean density of 5.191 g/cm³.", "The index depends on the place and the shape of its cut. With a linear ramp from 0.2 eV below the cut to 0.2 eV above it, in place of the cap, it would be 3.232."]}, "run_times": ["melt and quench on a learned NEP in LAMMPS, and an anneal on PET-MAD-S 1.6, 6 runs (100 atoms): 774 to 1,370 s each on 4 vCPUs (AMD EPYC, Intel Xeon).", "r²SCAN+rVV10 relaxation in our DFT code, 6 runs (100 atoms): 81 to 193 s each on 8 vCPUs (AMD EPYC, Intel Xeon).", "r²SCAN optical spectrum and HSE06 levels in our DFT code, 6 runs (100 atoms): 139 to 223 s each on 16 vCPUs (AMD EPYC, Intel Xeon)."]}